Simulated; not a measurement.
{"formula": "NaPaOSe2", "space_group": "Cmcm", "property": "refractive index and optical absorption", "method": {"name": "r²SCAN by independent particles, moved to HSE06's gap, without excitons, local fields, phonons or spin–orbit coupling", "program": "dft", "known_error": "In our tests on 54 crystals with direct gaps over 1.2 eV, it missed the refractive index measured below the gap by 3% on average, while Abbe numbers were about a quarter too high, and absorption near the edge was often only half the measured."}, "notes": ["If p, d or f levels of Pa form a band edge, spin–orbit coupling mixes them, which can brighten a weak or forbidden transition, though not one that parity forbids, and can shrink the spread between polarisations. r²SCAN misplaces the f levels of Pa, so the transitions from or to them are unreliable.", "The onsets share the error of HSE06's gap. In our three tests on gaps that end in an empty f level, HSE06 without spin–orbit coupling lay 0 to 1.1 eV above the measured optical gap.", "Coordinates of k are in the reciprocal axes of the conventional cell.", "The remaining notes are on the crystal's structure and ground state.", "Few compounds of Pa have been made, so a missing competing phase is likelier than usual.", "The gap in r²SCAN is typically 20 to 30% too narrow, by our tests.", "With spin–orbit coupling a gap in r²SCAN is usually too narrow, so it needn't be nearer the real one than the gap without."], "caution": "Some of these results are doubtful; see the notes after them.", "values": {"refractive_index_at_long_wavelengths": 2.71, "electronic_permittivity": 7.34, "refractive_index_at_589_nm": 3.34, "refractive_index_at_589_nm_by_polarisation": {"along a": 3.26, "along b": 2.65, "along c": 4.01}, "birefringence_at_long_wavelengths": 0.694, "birefringence_at_589_nm": 1.36, "abbe_number": null, "onset_of_direct_absorption_at_1_per_μm_eV": 1.74, "onset_above_band_gap_eV": 0.02, "onset_of_direct_absorption_at_10_per_μm_eV": 2.01, "direct_absorption_at_589_nm_per_μm": 16, "efficiency_of_an_ideal_solar_cell_0.5_μm_thick_by_direct_absorption_percent": 27.7}, "structure": {"cell": {"a": 3.734, "b": 14.159, "c": 8.639}, "sites": [["Na", "4a", 0, 0, 0], ["Pa", "4c", 0, 0.2661, 0.25], ["O", "4c", 0, 0.8388, 0.25], ["Se", "8f", 0, 0.3519, 0.5596]], "relaxed_in": "r²SCAN", "starting_structure": "a calculated one from the Alexandria database"}, "ground_state": {"method": "r²SCAN", "program": "dft", "energy_above_hull_meV_per_atom": 45, "magnetic_order": "none"}, "notes_on_the_results": {"notes": ["Every transition is moved up by 0.54 eV, which makes the least direct gap 1.72 eV, as in HSE06. That is also its band gap.", "The transition across r²SCAN's least direct gap, at the zone-boundary point k = (0, 1, 0), is weak: its Kane energy 2|p|²/m is 0.21 eV, as a mean over polarisations (0.00 along a, 0.00 along b and 0.62 along c). The first transition at that point whose mean Kane energy is 1 eV or more lies 0.29 eV higher.", "Some polarisation reaches 1 per μm at 1.72 eV, and at 2.17 eV all of them do, a spread of 0.45 eV. By axis, it is first reached at 1.95 eV along a, 2.17 eV along b and 1.72 eV along c.", "Up to 9 eV, the mean ε₂, smoothed by 0.1 eV, has peaks of 7.2 at 2.8 eV and 6.9 at 6.5 eV.", "Light of 589 nm lies above the direct gap, so the index there is the real part of a complex one, which we haven't tested and which can change fast with the wavelength. The mean index doesn't rise from 656 nm to 486, where it is 3.31 and 3.17, so it has no Abbe number.", "Sunlight (AM1.5G) offers 22.0 mA/cm² above the band gap of 1.72 eV, of which a film 500 nm thick on a mirror, with no reflection at its front, absorbs 21.3. With only the radiative loss of a perfect absorber with that gap, a film's efficiency would be 27.7%.", "Spin–orbit coupling, which is left out, narrows the least direct gap by 0.15 eV, and may move the onsets by as much."]}, "run_times": {"this_property": ["HSE06 single point with band energies (10 atoms, 80 k-points, bands at 2 k-points): 2.6 min on 16 vCPUs (Intel Xeon).", "r²SCAN single point with independent-particle optics (10 atoms, 80 k-points, 127 bands, k·p interpolation between the k-points): 2.9 min on 4 vCPUs (Intel Xeon).", "r²SCAN single point with independent-particle optics (10 atoms, 80 k-points, 1 k-point for the optics, 40 empty bands): 32 s on 4 vCPUs (Intel Xeon).", "Together these used 55 vCPU-minutes."]}}